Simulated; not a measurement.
{"formula": "CaSbF5", "space_group": "P2_1/c", "property": "lattice thermal conductivity", "of": {"temperature_K": 300}, "method": {"name": "the phonons' Boltzmann equation with three-phonon, four-phonon and isotope scattering, and wave-like tunnelling between branches, on forces from r²SCAN", "program": "The DFT code, phono3py 4.13 and FourPhonon 1.3, with our own scripts for the force constants", "known_error": "In our tests near 300 K, some in PBEsol, crystals that were too anharmonic for this method or had imaginary modes came out at 0.3 to 4 times the measured value."}, "notes": ["The crystal is taken as perfectly ordered, and any mixing of its elements on one kind of site, as in a solid solution, would usually lower the conductivity, and greatly if their masses differ widely.", "An element's sites are numbered in the order in which the structure lists them.", "Wavevectors q are in the reciprocal axes of the conventional cell.", "The values leave out spin–orbit coupling.", "The remaining notes are on the crystal's structure and ground state.", "The gap of a halide in r²SCAN is typically 25 to 35% too narrow, by our tests."], "caution": "Some of these results are doubtful; see the notes after them.", "structure": {"cell": {"a": 5.989, "b": 10.875, "c": 8.046, "beta": 129.18}, "sites": [["Ca", "4e", -0.0061, 0.0123, 0.2477], ["Sb", "4e", 0.4365, 0.748, 0.6577], ["F", "4e", 0.1459, 0.5989, 0.0607], ["F", "4e", 0.1655, 0.5922, 0.5933], ["F", "4e", 0.1413, 0.7335, 0.3415], ["F", "4e", 0.3889, 0.1156, 0.918], ["F", "4e", 0.4071, 0.1232, 0.4379]], "relaxed_in": "r²SCAN", "starting_structure": "a calculated one from the Alexandria database"}, "values": {"conductivity_W_per_m_K": null}, "ground_state": {"method": "r²SCAN", "program": "dft", "energy_above_hull_meV_per_atom": 14, "magnetic_order": "none"}, "notes_on_the_results": {"notes": ["The conductivity isn't settled, since at 300 K the calculated widths of its phonons are on average 9.2% of their frequencies, and we trust this perturbation theory only up to 8%. The fitted force constants give no imaginary phonon.", "The solution itself came to 1.24 W/(m K), as a mean over directions. That and the figures below may be far off, and count as no values. In our tests, crystals that were too anharmonic mostly came out at 0.4 to 0.9 times their measured conductivities, but CuI at 4 times. The force constants were fitted to the forces in 70 randomly displaced supercells, with Born charges found by perturbation theory with r²SCAN.", "By direction, the solution came to 1.22 W/(m K) along a, 1.54 along b and 1.15 along c, and its principal values are 0.92, 1.25 and 1.54. The lowest lies 17° from the normal to a and b.", "The heat capacity is 2.50 MJ/(m³ K). In displacements as large as classical thermal motion's, the cubic forces are 19% of the harmonic ones. The strongest bonds set that figure, which says little of a loosely held atom. Over all the modes, most of which carry little heat, the phonons' widths are on average 9.2% of their frequencies. Four-phonon collisions make 19% of the scattering of those that carry the heat.", "Half of the heat is carried by phonons below 42 cm⁻¹, and nine tenths below 295, in a spectrum that reaches 550. Half is carried by free paths of over 3.2 nm, in modes that hold 1.1% of the heat capacity. Half is carried by phonons that are faster than 2.2 km/s, and half by those that live longer than 1.5 ps. These medians follow whichever modes still carry the heat, so more scattering can raise them.", "By frequency, in steps of 50 cm⁻¹ from zero, the shares of the heat are 59, 14, 6, 4, 3, 3, 2, 2 and 3%, with 3% above 450. By branch, counted from the lowest at each wavevector, the first 6 carry 23, 22, 12, 5, 2 and 2%, and the other 78 together 35%.", "These are the 8 modes with the largest shares of the heat on this mesh of 225 wavevectors, each with its number of equivalent wavevectors, its frequency, speed and lifetime, and their joint share: branch 2 at q = (0, 1/5, 0), ×2, 22 cm⁻¹, 3.5 km/s, 10 ps, 2.9%; branch 3 at q = (0, 1/5, 0), ×2, 27 cm⁻¹, 4.1 km/s, 6.7 ps, 2.6%; branch 1 at q = (1/9, 0, 0), ×2, 12 cm⁻¹, 2.5 km/s, 12 ps, 2.4%; branch 2 at q = (1/9, 0, −1/5), ×2, 26 cm⁻¹, 3.1 km/s, 7.2 ps, 2.4%; branch 2 at q = (1/9, 1/5, 0), ×4, 22 cm⁻¹, 2.5 km/s, 7.2 ps, 2.3%; branch 2 at q = (1/9, 0, 0), ×2, 23 cm⁻¹, 3.6 km/s, 5.5 ps, 2.3%; branch 1 at q = (1/9, 1/5, −1/5), ×4, 21 cm⁻¹, 2.2 km/s, 8.7 ps, 2.2%; branch 1 at q = (0, 1/5, 0), ×2, 17 cm⁻¹, 2.7 km/s, 13 ps, 2.2%. The modes nearest Γ also stand for the longer waves that the mesh misses, so their shares, and those of the lowest frequencies, depend on the mesh. The four-phonon rates are sampled at random, so the lifetime and share of a mode that is scattered mostly that way can be far off.", "It would be 13% higher without four-phonon scattering, the same with one isotope of each element, and the same by relaxation times, which treat every collision as resisting the flow. Tunnelling between modes gives 55% of it, or 0.68 W/(m K), which is left out of the shares of the heat above. Our own correction for the longest sound waves, which phono3py's mesh samples poorly, gives 6% of the conductivity. In grains of 100 nm, whose walls scatter every phonon, it is 1.19 W/(m K), or 96% as much. That includes 0.68 W/(m K) of tunnelling, which was calculated again with the walls' scattering added to the modes' widths. Of the heat in those grains, tunnelling aside, half is carried below 45 cm⁻¹ and nine tenths below 312, and the lowest three branches carry 54%. With tunnelling, the conductivity within such a grain is 1.18 W/(m K) along a, 1.48 along b and 1.09 along c. Tunnelling isn't calculated again for the mean values without four-phonon scattering and with one isotope of each element, but is held at 0.68 W/(m K).", "By the fitted force constants, the lowest optical mode at Γ is 45 cm⁻¹, with 54% of its kinetic energy on F (30% on F2), 35% on Sb and 11% on Ca; and the lowest mode of the waves that double the cell, at q = (0, 0, 1/2), is 22 cm⁻¹, with 43% of its kinetic energy on Sb, 37% on F (11% on F2) and 20% on Ca. Under 40 cm⁻¹ the fit can be off by tens of cm⁻¹, and can hide a weak instability. A mode can be low because its atoms are heavy, so these shares needn't show which atom is held most loosely.", "At 300 K its phonons are strongly damped. Heat then also shifts their frequencies, which is left out, and can change the value by a third or more.", "A separate calculation of its harmonic spectrum, by frozen waves, found no imaginary mode at its own wavevectors.", "The remaining notes are on the crystal's structure and ground state.", "The crystal's relaxation moved far from the starting structure.", "Started from a learned potential's guess instead, DFT relaxes the crystal into another form, with space group Cmcm and 13.82 Å³ per atom, which is 3 meV per atom lower."]}, "run_times": {"this_property": ["Drawing of randomly displaced supercells: 3 s on 4 vCPUs (AMD EPYC).", "r²SCAN single point, 66 runs: from 7 s (112 atoms, 2 k-points) to 41 s (140 atoms, 4 k-points) on 16 vCPUs, summing to 18 min.", "r²SCAN single point, 8 runs (84 atoms, 2 k-points): 23 to 27 s each on 4 vCPUs (Intel Xeon), summing to 3.3 min.", "r²SCAN DFPT permittivity and Born charges with their ground state (28 atoms, 36 k-points, further k-points of its own for the field's response): 24 s on 16 vCPUs (Intel Xeon).", "phono3py and FourPhonon, phonon Boltzmann transport with three-phonon scattering and randomly sampled four-phonon processes, after a fit of force constants to given forces (28 atoms, 225 three-phonon q-points): 10 min on 16 vCPUs (AMD EPYC).", "Together these used 7.8 vCPU-hours."]}}